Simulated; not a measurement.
{"formula": "RhAuZn2", "space_group": "P4/mmm", "property": "electric field gradients and quadrupole couplings", "method": {"name": "r²SCAN", "program": "dft", "known_error": "These runs use's own PAW data, which differ from the ground state's."}, "notes": ["The gradients are for atoms at rest. Vzz is the tensor's principal value of largest size. A coupling is the size of eQVzz/h, for the isotope's tabulated quadrupole moment Q (Stone, IAEA, INDC(NDS)-0833, 2021).", "Spin–orbit coupling is left out, which can move the gradients at and beside Au. In our tests it moved some heavy elements' by next to nothing, and Bi's in Bi₂Se₃ by over half."], "caution": "Some of these results are doubtful; see the notes after them.", "structure": {"cell": {"a": 3.142, "c": 5.825}, "sites": [["Rh", "1a", 0, 0, 0], ["Au", "1b", 0, 0, 0.5], ["Zn", "2h", 0.5, 0.5, 0.231]], "relaxed_in": "r²SCAN", "starting_structure": "a calculated one from the Open Quantum Materials Database"}, "values": {"sites": {"Rh": {"Vzz_1e21_V_per_m2": 0.55, "asymmetry": 0.0}, "Au": {"Vzz_1e21_V_per_m2": -19.3, "asymmetry": 0.0, "Vzz_axis": "along c (towards a neighbouring Rh)", "isotope": "197Au", "quadrupole_coupling_size_MHz": 256, "highest_NQR_line_MHz": 128}, "Zn": {"Vzz_1e21_V_per_m2": 1.3, "asymmetry": 0.0, "isotope": "67Zn", "quadrupole_coupling_size_MHz": 3.85, "highest_NQR_line_MHz": 1.15}}}, "ground_state": {"method": "r²SCAN", "program": "dft", "energy_above_hull_meV_per_atom": 23, "magnetic_order": "none"}, "notes_on_the_results": {"notes": ["By Löwdin's projections in the DFT code, Au's d orbitals hold 9.77 electrons, and dxy + dx²−y² − (dxz + dyz)/2 − dz² is +0.03, with z along the axis of Vzz. These counts move charge from anions to cations, so they compare only between sites with like neighbours, and to about 0.03 electron. A positive imbalance makes Vzz more positive, but uneven p orbitals, which aren't counted, often outweigh it.", "The gradient at Au is less sure than the known error says. Those of linear gold(I) were 11 to 38% too small, and those of square-planar gold(III) up to 1.9 mm/s off, most of all where the measured one is near zero.", "At Rh and Zn, a coarser mesh of k-points may change the gradient by up to a quarter, or by 0.04 × 10²¹ V/m² where it is small.", "The remaining notes are on the crystal's structure and ground state.", "The crystal lies 23 meV per atom above another structure of this formula, one from OQMD in space group P4/mmm too but with its atoms arranged differently."]}, "run_times": {"this_property": ["r²SCAN single point with electric field gradients (4 atoms, 16,848 k-points): 1.7 min on 4 vCPUs (Intel Xeon).", "r²SCAN single point with electric field gradients on a coarser k-mesh as a check (4 atoms, 6,776 k-points): 32 s on 4 vCPUs (Intel Xeon).", "r²SCAN single point (4 atoms, 3,600 k-points): 19 s on 4 vCPUs (AMD EPYC).", "Together these used 10 vCPU-minutes."]}}